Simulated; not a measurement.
{"formula": "Sr2LaNbO6", "space_group": "P2_1/c", "property": "effective masses", "method": {"name": "r²SCAN without spin–orbit coupling or phonons, as the bare bands' conductivity masses, averaged over each edge's carriers at 300 K", "program": "The DFT code and BoltzTraP2 26.3.1", "known_error": "We have no test on bands as narrow as its holes', whose masses depend strongly on the functional, and whose real carriers often hop as small polarons, while in our tests the electrons' masses of 12 semiconductors were 8% off HSE06's."}, "notes": ["A carrier's mass is the harmonic mean over directions.", "The distance to the next band is the least at one k-point, among the states within 0.1 eV of the edge.", "Coordinates of k are in the reciprocal axes of the conventional cell.", "The remaining notes are on the crystal's structure and ground state.", "In a wide-gap oxide of Ti, V, Nb, Ta, Mo or W, the gap in r²SCAN is typically 0 to 15% below the measured edge of absorption, by our tests."], "caution": "The crystal's structure or ground state is in some doubt; see the notes after the results.", "structure": {"cell": {"a": 5.887, "b": 6.072, "c": 10.249, "beta": 124.71}, "sites": [["Sr", "4e", 0.2609, 0.0475, 0.7475], ["La", "2a", 0, 0, 0], ["Nb", "2d", 0.5, 0, 0.5], ["O", "4e", 0.1738, 0.042, 0.2749], ["O", "4e", 0.2743, 0.6825, 0.0484], ["O", "4e", 0.3832, 0.2281, 0.0606]], "relaxed_in": "r²SCAN", "starting_structure": "a calculated one from the Alexandria database"}, "values": {"electron_mass_mₑ": 1.1, "electron_masses_by_direction_mₑ": {"along b": 0.85, "at 7° from a": 1.1, "at 7° from the normal to the ab plane": 1.5}, "electron_density_of_states_mass_mₑ": 1.1, "effective_density_of_conduction_states_at_300_K_per_cm3": 2.7e+19, "conduction_bottom_at": "Γ", "distance_to_the_next_conduction_band_eV": 0.1, "hole_mass_mₑ": 5.5, "hole_masses_by_direction_mₑ": {"at 23° from [101]": 3.6, "along b": 6.0, "at 12° from [10−1]": 9.6}, "hole_density_of_states_mass_mₑ": 11, "effective_density_of_valence_states_at_300_K_per_cm3": 9.5e+20, "valence_top_at": "zone-boundary point k = (0.5, 0, 0)", "distance_to_the_next_valence_band_eV": 0.0}, "ground_state": {"method": "r²SCAN", "program": "dft", "energy_above_hull_meV_per_atom": 16, "magnetic_order": "none"}, "notes_on_the_results": {"notes": ["The remaining notes are on the crystal's structure and ground state.", "Learned potentials relaxed some other structures of this formula and put them higher, and DFT didn't calculate them, so one may still be lower."]}, "run_times": {"this_property": ["r²SCAN single point with band energies, 6 runs (20 atoms, 36 k-points): from 8 s (bands at 44 k-points) to 28 s (bands at 320 k-points) on 16 vCPUs (AMD EPYC), summing to 1.9 min.", "BoltzTraP2, band interpolation and Boltzmann transport (20 atoms, 12 bands, 623 irreducible k-points): 34 s on 4 vCPUs (AMD EPYC).", "Together these used 33 vCPU-minutes."]}}